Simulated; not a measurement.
{"formula": "LaCu13", "space_group": "Fm-3c", "property": "Bader charges", "method": {"name": "r²SCAN, with Bader's analysis of the density", "program": "our DFT code", "known_error": "In our tests on over 100 crystals, our DFT code's and VASP's mean charges of an element differed by 0.01 e in the median, and by about 0.3 e at most, in perchlorates, where our DFT code's match a calculation with all the electrons."}, "notes": ["Sites are numbered by element in the order of the structure's list, and are given only where an element's atoms differ by 0.05 e or more.", "A Bader charge is not an oxidation state: in a salt it's usually smaller, and in an alloy it also counts how the atoms share the space.", "Our own script averages the atoms' charges, and gives any maximum of the density on a bond between two like atoms of a non-metal or metalloid to those atoms.", "Electrons between the atoms, as in an electride, count as an atom's unless the density has a maximum there."], "structure": {"cell": {"a": 11.477}, "sites": [["La", "8a", 0.25, 0.25, 0.25], ["Cu", "8b", 0, 0, 0], ["Cu", "96i", 0, 0.1162, 0.1797]], "relaxed_in": "r²SCAN", "starting_structure": "a calculated one from the Materials Project"}, "values": {"mean_charges_e": {"La": 1.66, "Cu": -0.13}, "charges_of_unlike_sites_e": {"Cu1": -0.04, "Cu2": -0.13}, "mean_basin_volumes_Å3": {"La": 21.7, "Cu": 12.9}}, "ground_state": {"method": "r²SCAN", "program": "our DFT code", "energy_above_hull_meV_per_atom": 0, "magnetic_order": "none"}, "run_times": {"this_property": ["Our DFT code, r²SCAN single point with Bader charges (28 atoms, 6×6×6 k-mesh): 75 s on 4 vCPUs (AMD EPYC)."]}}